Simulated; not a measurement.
{"formula": "CeMn3Cr4O12", "space_group": "Im-3", "property": "band gap and magnetic moments under pressure", "method": {"name": "r²SCAN+U (U = 1 eV on Ce, 1.7 eV on Mn and 1 eV on Cr), from cells of slightly less and more volume with the shape and atoms relaxed, at 0 K", "program": "dft", "known_error": "In our tests of r²SCAN on nine mostly stiff crystals without moments, the gap's dE/d ln V was on average 1.0 eV from the measured one and its dE/dP 7 meV per GPa, though a soft crystal's error per GPa can be many times that, and those tests say nothing of a magnet's slopes."}, "notes": ["The remaining notes are on the crystal's structure and ground state.", "In our tests on oxides, the gap in r²SCAN with a U missed measured ones by 0.5 eV on average, and was about as often too wide as too narrow.", "r²SCAN+U can choose the wrong magnetic order, or give one to a crystal that really has none."], "caution": "Some of these results are doubtful; see the notes after them.", "structure": {"cell": {"a": 7.411}, "sites": [["Ce", "2a", 0, 0, 0], ["Mn", "6b", 0, 0.5, 0.5], ["Cr", "8c", 0.25, 0.25, 0.25], ["O", "24g", 0, 0.1762, 0.3083]], "relaxed_in": "r²SCAN+U (U = 1 eV on Ce, 1.7 eV on Mn and 1 eV on Cr)", "starting_structure": "a calculated one from the Open Quantum Materials Database"}, "values": {"gap_slope_with_pressure_meV_per_GPa": 8.9, "gap_slope_with_log_volume_eV": -1.96, "least_direct_gap_slope_with_log_volume_eV": null, "log_moment_slope_with_log_volume": 0.2, "hydrostatic_bulk_modulus_GPa": 219}, "ground_state": {"method": "r²SCAN+U", "program": "dft", "energy_above_hull_meV_per_atom": 13, "band_gap_eV": 0.53, "magnetic_order": "ferrimagnetic"}, "notes_on_the_results": {"notes": ["With 2% less and more volume (steps of 0.02 in ln V), and the shape and atoms relaxed, in the same magnetic order, the pressure changes by +4.58 and −4.19 GPa, which is a bulk modulus of 219 GPa.", "The r²SCAN+U gap changes by +42 meV when squeezed and by −37 meV when stretched, so dE/d ln V is −1.96 eV and dE/dP is 8.9 meV per GPa.", "The least direct gap changes by −81 meV when squeezed and by +2 meV when stretched. Those make no single slope. The squeezed side alone gives a dE/d ln V of 4.07 eV and the stretched side 0.08, and neither counts as a result.", "The integral of the spin density's size, which is 1.29 μB per atom, changes by −0.39% when squeezed and by +0.41% when stretched, so d ln m/d ln V is 0.20. The net moment doesn't change."]}, "run_times": {"this_property": ["r²SCAN+U relaxation in a fixed cell, 3 runs (20 atoms, 6×6×6 k-mesh, spin-polarised): from 44 s to 60 s (both of those: 3 steps) on 16 vCPUs (AMD EPYC), summing to 2.6 min.", "r²SCAN+U single point with band energies, 3 runs (20 atoms, 6×6×6 k-mesh, bands at 25 k-points, spin-polarised): 26 to 35 s each on 16 vCPUs (AMD EPYC), summing to 90 s.", "Together these used 66 vCPU-minutes."]}}